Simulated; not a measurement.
{"formula": "NbVO4", "space_group": "C2/m", "property": "dielectric response", "method": {"name": "r²SCAN+U (U = 1 eV on V) finite displacements for the vibrations and the Born charges, by forces and Berry phases, and HSE06 perturbation theory for the electronic permittivity, at 0 K, in its magnetic order and averaged over that order's domains", "program": "dft", "known_error": "In our tests of this method on magnetic insulators in which HSE06 gave a value, most of them with a U, the electronic permittivity was typically 5% from the measured one (12 crystals, whose mean errors reached 10%), and the static one typically 7% (15, many measured at room temperature, whose mean errors reached 21%)."}, "notes": ["Perturbation theory here doesn't take r²SCAN with spin, so the electronic permittivity is HSE06's, on the same structure.", "The indices and the reflectance, at normal incidence, hold well below the gap and above the vibrations, and the polarisability is by Clausius and Mossotti's relation. A single permittivity is a mean over directions, and the single index and the reflectance follow from the mean electronic permittivity. The principal indices are listed lowest first, and the birefringence is their spread.", "Tensors have x along a and y in the plane of a and b, and a Born tensor is that of the atom at its site's listed position, with a row for each direction of the field. An element's sites are numbered in the structure's order.", "The listed frequencies are harmonic, at Γ and transverse, with each degenerate set given once. Stability away from Γ wasn't calculated.", "The remaining notes are on the crystal's structure and ground state.", "In our tests on oxides, the gap in r²SCAN with a U missed measured ones by 0.5 eV on average, and was about as often too wide as too narrow.", "r²SCAN+U can choose the wrong magnetic order, or give one to a crystal that really has none."], "caution": "Some of these results are doubtful; see the notes after them.", "values": {"static_permittivity": 16.0, "electronic_permittivity": 4.6, "ionic_permittivity": 11.4, "refractive_index": 2.15, "principal_refractive_indices": [2.105, 2.142, 2.189], "birefringence": 0.084, "reflectance_below_the_gap": 0.133, "electronic_polarisability_Å3_per_formula_unit": 10.0, "static_permittivity_tensor": [[12.0, 0, 0], [0, 21.1, 0], [0, 0, 15.0]], "electronic_permittivity_tensor": [[4.43, 0, 0.02], [0, 4.59, 0], [0.02, 0, 4.79]], "born_charges_e": [{"site": "Nb", "mean": 6.23, "tensor": [[5.46, 0, 0.6], [0, 7.16, 0], [0.37, 0, 6.07]]}, {"site": "V", "mean": 4.06, "tensor": [[4.08, 0, -0.41], [0, 3.98, 0], [-0.36, 0, 4.14]]}, {"site": "O1", "mean": -2.61, "tensor": [[-4.43, 0, -0.6], [0, -0.96, 0], [-0.48, 0, -2.44]]}, {"site": "O2", "mean": -2.14, "tensor": [[-0.74, 0, 0.06], [0, -1.07, 0], [0.11, 0, -4.61]]}, {"site": "O3", "mean": -2.69, "tensor": [[-2.32, 0, 0.19], [0, -3.59, 0], [0.32, 0, -2.16]]}, {"site": "O4", "mean": -2.86, "tensor": [[-2.05, 0, 0.16], [0, -5.52, 0], [0.04, 0, -1.0]]}], "infrared_active_frequencies_cm-1": [169, 234, 254, 264, 272, 307, 313, 360, 396, 439, 473, 479, 614, 751, 856], "permittivity_that_each_adds": [1.1, 0.22, 0.51, 1.04, 1.13, 0.37, 0.33, 0.37, 1.78, 1.01, 2.56, 0.09, 0.19, 0.43, 0.28], "other_optical_frequencies_cm-1": [105, 148, 158, 196, 200, 252, 258, 278, 351, 370, 399, 426, 448, 464, 502, 633, 685, 845], "highest_polar_longitudinal_frequency_cm-1": 964}, "structure": {"cell": {"a": 12.576, "b": 3.825, "c": 6.707, "beta": 107.75}, "sites": [["Nb", "4i", 0.1028, 0, 0.229], ["V", "4i", 0.1998, 0, 0.812], ["O", "4i", 0.0537, 0, 0.8631], ["O", "4i", 0.1398, 0, 0.5104], ["O", "4i", 0.2559, 0, 0.1423], ["O", "4i", 0.3646, 0, 0.7974]], "relaxed_in": "r²SCAN+U (U = 1 eV on V)", "starting_structure": "a calculated one from the Alexandria database"}, "ground_state": {"method": "r²SCAN+U", "program": "dft", "energy_above_hull_meV_per_atom": 0, "magnetic_order": "antiferromagnetic"}, "notes_on_the_results": {"notes": ["Of the 11.4 that the ions add to the mean permittivity, 2.56 comes from the vibration at 473 cm⁻¹ (kinetic energy 84% O and 14% V), 1.78 from that at 396 cm⁻¹ (78% O and 16% Nb) and 1.13 from that at 272 cm⁻¹ (86% O). The lowest vibration that adds 0.1 or more is at 169 cm⁻¹ (46% V and 45% Nb), and adds 1.10. The polar vibrations' mean frequency, weighted by what each adds and taken over inverse squares, is 307 cm⁻¹.", "The lowest optical vibration's kinetic energy is 86% Nb and 11% O, and the highest one's 94% O.", "Where the gap without exact exchange is narrow or closed, as it is here, HSE06's electronic permittivity can be far off.", "The structure's symmetry forbids piezoelectricity.", "For comparison, the crystal was relaxed again and calculated wholly in PBEsol, with a U of 2.4 eV on V. Its volume there is 0.8% smaller. Its gap on the k-mesh is then 1.45 eV. That gives a mean electronic permittivity of 5.78 and a static one of 17.3, with the lowest vibration at 101 cm⁻¹. That relaxation, and any run in PBEsol with phonons or Berry phases, count in this record's times, but not in its values."]}, "run_times": {"this_property": ["r²SCAN+U finite-difference Γ-point phonons with their ground state (24 atoms, 48 k-points, spin-polarised): 50 min on 16 vCPUs (Intel Xeon).", "r²SCAN+U single point with Berry-phase polarisation, 37 runs (24 atoms, 100 k-points, spin-polarised): 48 s to 4.1 min each on 16 vCPUs, summing to 54 min.", "HSE06 single point (24 atoms, 18 k-points, spin-polarised): 5.1 min on 16 vCPUs (Intel Xeon).", "HSE06 DFPT permittivity and Born charges with their ground state (24 atoms, 18 k-points, further k-points of its own for the field's response, spin-polarised): 6.3 min on 32 vCPUs (Intel Xeon).", "PBEsol+U single point, 3 runs (24 atoms, spin-polarised): from 8 s (36 k-points) to 26 s (144 k-points) on 16 vCPUs (AMD EPYC), summing to 42 s.", "PBEsol+U single point, 2 runs (24 atoms, 18 k-points, spin-polarised, light settings): 12 to 13 s each on 4 vCPUs (AMD EPYC).", "PBEsol+U search for the lowest filling of the orbitals, 2 runs (24 atoms, 12 k-points, spin-polarised, light settings): 8 to 75 s each on 4 vCPUs (AMD EPYC).", "PBEsol+U relaxation (24 atoms, 36 k-points, spin-polarised, 6 steps): 14 s on 16 vCPUs (AMD EPYC).", "PBEsol+U single point with band energies, 3 runs (24 atoms, 144 k-points, spin-polarised): from 23 s (bands at 33 k-points) to 33 s (bands at 102 k-points) on 16 vCPUs (AMD EPYC), summing to 80 s.", "PBEsol+U DFPT Γ-point phonons, permittivity and Born charges with their ground state (24 atoms, 80 k-points, further k-points of its own for the field's response, spin-polarised): 6.6 min on 16 vCPUs (Intel Xeon).", "Together these used 35 vCPU-hours."]}}